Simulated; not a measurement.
{"formula": "CaHoCuSe3", "space_group": "Cmcm", "property": "effective masses", "method": {"name": "r²SCAN without spin–orbit coupling or phonons, as the bare bands' conductivity masses, averaged over each edge's carriers at 300 K", "program": "Our DFT code and BoltzTraP2 26.3.1", "known_error": "We have no test with 4f electrons in the core, and in our tests against HSE06 with spin–orbit coupling, r²SCAN's mean masses were 8% off for the electrons of 12 semiconductors and 13% off for the holes of nine, which were mostly too light."}, "notes": ["A carrier's mass is the harmonic mean over directions.", "The distance to the next band is the least at one k-point, among the states within 0.1 eV of the edge.", "Real 4f levels, which are left out, can lie within the gap, and then take the place of a band edge.", "Coordinates of k are in the reciprocal axes of the conventional cell.", "The remaining notes are on the crystal's structure and ground state.", "Ho is calculated as trivalent, with its 4f electrons held in the core, so their moment and levels are left out. Its PAW file is pslibrary's, regenerated with an added f projector that was set by agreement with VASP.", "r²SCAN puts Cu's and Ag's filled d levels too high, so such a compound's gap is typically 0.6 to 1.1 eV too narrow, and can close."], "structure": {"cell": {"a": 3.979, "b": 13.167, "c": 10.547}, "sites": [["Ca", "4c", 0, 0.2433, 0.25], ["Ho", "4a", 0, 0, 0], ["Cu", "4c", 0, 0.5245, 0.25], ["Se", "4c", 0, 0.9128, 0.25], ["Se", "8f", 0, 0.3585, 0.5719]], "relaxed_in": "r²SCAN", "starting_structure": "a calculated one from the Alexandria database"}, "values": {"electron_mass_mₑ": 0.67, "electron_masses_by_direction_mₑ": {"along a": 0.35, "along c": 1.1, "along b": 1.4}, "electron_density_of_states_mass_mₑ": 0.86, "effective_density_of_conduction_states_at_300_K_per_cm3": 2e+19, "conduction_bottom_at": "zone-boundary point k = (0, 1, 0)", "distance_to_the_next_conduction_band_eV": 0.33, "hole_mass_mₑ": 0.89, "hole_masses_by_direction_mₑ": {"along c": 0.55, "along a": 0.94, "along b": 2.1}, "hole_density_of_states_mass_mₑ": 1.2, "effective_density_of_valence_states_at_300_K_per_cm3": 3.1e+19, "valence_top_at": "Γ", "distance_to_the_next_valence_band_eV": 0.0}, "ground_state": {"method": "r²SCAN", "program": "our DFT code", "energy_above_hull_meV_per_atom": 0, "magnetic_order_without_4f_moments": "none"}, "run_times": {"this_property": ["Our DFT code, r²SCAN single point with band energies, 2 runs (12 atoms, 48 k-points): 34 s (bands at 50 k-points) and 39 s (bands at 55 k-points) on 4 vCPUs (Intel Xeon).", "Our DFT code, r²SCAN single point with band energies, 4 runs (12 atoms, 48 k-points): from 14 s (bands at 129 k-points) to 37 s (bands at 320 k-points) on 16 vCPUs (Intel Xeon), summing to 1.8 min.", "BoltzTraP2, band interpolation and Boltzmann transport (12 atoms, 6 bands, 445 irreducible k-points): 19 s on 4 vCPUs (AMD EPYC).", "Together these used 34 vCPU-minutes."]}}